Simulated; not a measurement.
{"formula": "C5H6NO7V3", "space_group": "P2_1", "property": "magnetic ordering temperature, exchange couplings and magnons", "method": {"name": "r²SCAN+rVV10 fit to collinear orders' energies, with a classical Monte Carlo", "program": "The DFT code and UppASD 6.0.2", "known_error": "On insulators in our tests, it came within a quarter of the measured ordering temperature for 8 of 17, and was mostly too high."}, "notes": ["The couplings are from the energies of collinear orders, with the relaxed crystal held. 25 runs were made, in cells of up to 88 atoms. The k-meshes have 9 to 18 points.", "The Curie–Weiss temperature is much rougher than an ordering temperature, and can have the wrong sign where couplings compete.", "A coupling's neighbours are the number of such pairs that an atom of its first site has, on average.", "With the same couplings, quantum spins S would have mean-field and Curie–Weiss temperatures (S + 1)/S times as large as these classical ones.", "An element's sites are numbered as they come in the structure.", "The remaining notes are on the crystal's structure and ground state.", "Without a U, the gap in r²SCAN+rVV10 of a compound with moments on an open d shell can be several times too narrow.", "r²SCAN+rVV10 can choose the wrong magnetic order, or give one to a crystal that really has none."], "caution": "Some of these results are doubtful; see the notes after them.", "structure": {"cell": {"a": 7.465, "b": 6.599, "c": 9.962, "beta": 98.46}, "sites": [["N", "2a", 0.1465, 0.015, 0.1833], ["H", "2a", 0.0889, 0.3075, 0.1193], ["H", "2a", 0.0837, 0.0377, 0.2686], ["H", "2a", 0.2382, 0.2602, 0.9092], ["H", "2a", 0.2103, 0.7216, 0.2467], ["H", "2a", 0.3748, 0.9212, 0.8724], ["H", "2a", 0.3632, 0.6489, 0.0436], ["V", "2a", 0.1377, 0.0503, 0.5628], ["V", "2a", 0.2716, 0.5442, 0.6395], ["V", "2a", 0.4627, 0.3283, 0.4404], ["C", "2a", 0.1511, 0.1669, 0.0944], ["C", "2a", 0.2339, 0.1375, 0.981], ["C", "2a", 0.2222, 0.8334, 0.169], ["C", "2a", 0.3109, 0.9495, 0.9617], ["C", "2a", 0.3057, 0.7965, 0.0569], ["O", "2a", 0.0115, 0.5438, 0.5872], ["O", "2a", 0.0268, 0.061, 0.6878], ["O", "2a", 0.2768, 0.8269, 0.579], ["O", "2a", 0.2762, 0.2708, 0.561], ["O", "2a", 0.3013, 0.5322, 0.8012], ["O", "2a", 0.3617, 0.4159, 0.2998], ["O", "2a", 0.5023, 0.542, 0.5716]], "relaxed_in": "r²SCAN+rVV10", "starting_structure": "a measured one from the Crystallography Open Database"}, "values": {"neel_temperature_K": 22, "mean_field_temperature_K": 189, "curie_weiss_temperature_K": -145, "model_keeps_the_order": true, "magnon_bandwidth_meV": 99, "fastest_magnon_speed_km_per_s": 23, "mean_spins_with_what_they_induce_μB": {"V2": 1.0, "V3": 1.0}, "chief_couplings": [{"pair": "V2–V3", "distance_Å": 2.92, "neighbours": 1, "spins": "opposed", "J_meV": -28.6}, {"pair": "V2–V3", "distance_Å": 2.97, "neighbours": 1, "spins": "parallel", "J_meV": 3.7}, {"pair": "V2–V3", "distance_Å": 5.23, "neighbours": 1, "spins": "opposed", "J_meV": 0.1}, {"pair": "V2–V3", "distance_Å": 5.74, "neighbours": 1, "spins": "parallel", "J_meV": -0.21}, {"pair": "V2–V3", "distance_Å": 5.79, "neighbours": 1, "spins": "parallel", "J_meV": -0.22}, {"pair": "V2–V3", "distance_Å": 6.24, "neighbours": 1, "spins": "opposed", "J_meV": 0.45}, {"pair": "V3–V3", "distance_Å": 3.52, "neighbours": 2, "spins": "opposed", "J_meV": -13.9}, {"pair": "V2–V2", "distance_Å": 5.63, "neighbours": 2, "spins": "parallel", "J_meV": 1.3}, {"pair": "V2–V2", "distance_Å": 6.6, "neighbours": 2, "spins": "parallel", "J_meV": -0.25}]}, "ground_state": {"method": "r²SCAN+rVV10", "program": "dft", "energy_above_hull_meV_per_atom": 144, "magnetic_order": "antiferromagnetic"}, "notes_on_the_results": {"notes": ["They are fitted to E = −Σ J e·e over pairs of unit vectors, so a positive J favours parallel spins. There are 15 couplings, out to 8.0 Å, which take in those of longer bonds. Of the couplings, 6 are too small to tell from none, and taken as none. The fit misses the energies by 0.07 meV per spin, where those energies span 44 meV per spin.", "All of one atom's couplings add up to: V2 +33.5, V3 +59.2 meV. In such a sum each counts as positive where it favours this order. In the model, parallel spins lie 42 meV per spin above this order, with the structure held.", "In the model this order is stable against every small turn, so no spiral, canting or other order lies lower.", "In one direction its order has next to no stiffness, since its layers or chains are hardly coupled or since couplings cancel, and a lone layer or chain of such spins never quite orders. So the Monte Carlo's figure is only an estimate: the temperature at which the order spreads across the finite sample that was simulated, or across one of its layers. Whether and where the real crystal orders would depend on its anisotropy and on quantum fluctuations, which are left out.", "The magnons are from linear spin-wave theory without anisotropy. The long waves' speed in the slowest direction couldn't be settled."]}, "run_times": {"this_property": ["r²SCAN+rVV10 single point, 25 runs (spin-polarised): from 16 s (44 atoms, 18 k-points) to 44 s (88 atoms, 12 k-points) on 16 vCPUs (AMD EPYC), summing to 13 min.", "UppASD, classical Heisenberg Monte Carlo temperature scan with the model's ground state and spin waves, 2 runs (8 spins and 36 couplings per cell, supercells of some thousands of spins): 44 s to 4.7 min each on 16 vCPUs (AMD EPYC).", "Together these used 5.0 vCPU-hours."]}}